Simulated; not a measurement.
{"formula": "La2TaRh3As4", "space_group": "P-4m2", "property": "magnetic ground state among collinear orders", "method": {"name": "r²SCAN", "program": "dft", "known_error": "On metals with no moment on V to Ni or in an f shell in our tests, it told rightly whether a magnet has a net moment or is an antiferromagnet in 4 of 7, gave moments to 7 of 18 that have no magnetic order, and made weak magnets' moments several times too large. Its competing phases and elements may have used any of our builds. Put on one zero, their energies agreed within 0.13 meV per atom in nine of ten, but about one magnetic run in fifty ended in another state."}, "notes": ["The moments are spins alone, and a site's is that within a sphere whose radius is about 0.4 of its atom's shortest bond.", "A label such as Rh1 counts that element's sites, in the structure's order.", "The values with spin–orbit coupling rest on a further run, with no atom moved and the spins started along c. All the others leave it out.", "The polarisation is averaged over about 0.1 eV.", "The magnetic orders were compared without spin–orbit coupling, which is strong on Ta, and can change which is lowest.", "r²SCAN can give a metal moments that are too large, or that the real one lacks, and can choose the wrong order."], "caution": "Some of these results are doubtful; see the notes after them.", "structure": {"cell": {"a": 4.341, "c": 10.224}, "sites": [["La", "2g", 0, 0.5, 0.269], ["Ta", "1a", 0, 0, 0], ["Rh", "1b", 0.5, 0.5, 0], ["Rh", "2g", 0, 0.5, 0.6137], ["As", "1c", 0.5, 0.5, 0.5], ["As", "1d", 0, 0, 0.5], ["As", "2g", 0, 0.5, 0.8605]], "relaxed_in": "r²SCAN", "starting_structure": "a calculated one from the Alexandria database"}, "values": {"magnetic_order": "ferromagnetic", "kind_of_order_is_decided_in_this_method": false, "net_moment_μB_per_formula_unit": 0.76, "magnetisation_T": 0.046, "site_moments_μB": {"Ta": 0.36, "Rh1": 0.06}, "spin_polarisation_at_fermi_level_percent": 26, "with_spin_orbit": {"sizes_of_spin_moments_μB": {"Ta": 0.34}, "net_spin_moment_μB_per_formula_unit": 0.77}, "without_it_on_the_same_k_points": {"sizes_of_spin_moments_μB": {"Ta": 0.38}, "net_spin_moment_μB_per_formula_unit": 0.84}, "list_of_orders": [{"order": "spins opposed in none of the Ta–Ta pairs at 4.34 Å and all at 10.22 Å", "energy_meV_per_magnetic_atom": -0.9}, {"order": "parallel spins", "energy_meV_per_magnetic_atom": 0}, {"order": "spins opposed in 1/4 of the Ta–Ta pairs at 4.34 Å and none at 10.22 Å (0.2 μB on Ta)", "energy_meV_per_magnetic_atom": 26}, {"order": "no moments", "energy_meV_per_magnetic_atom": 32}]}, "ground_state": {"method": "r²SCAN", "program": "dft", "energy_above_hull_meV_per_atom": 128}, "notes_on_the_results": {"notes": ["By their coarse meshes of k-points, the list's energies can be several meV off.", "The magnetic order is undecided, since the lowest states are too close to rank with confidence. One of them has opposed spins and no net moment, and the values are for another.", "This is the lowest state found from eight collinear starts. The list's distances and energies, per Ta, are from rougher runs with fewer k-points, on the structure relaxed from parallel spins. With the full k-points, and relaxed only where that promised a gain, the best other state lies 0.5 meV per Ta higher."]}}